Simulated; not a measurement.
{"material": "amorphous Si₅₇Al₃₄Y₉ oxide", "family": "silicate glasses and oxynitrides", "design": {"base": "Si", "second": "Y", "second_percent": 9, "third": "Al", "third_percent": 34, "fourth": null, "fourth_percent": 0, "nitrogen": 0}, "nominal_atomic_percent": {"Al": 12.21, "O": 64.09, "Si": 20.47, "Y": 3.23}, "method": "One cell of this glass, which learned potentials quenched from the melt and DFT then relaxed. One cell's values scatter about the glass's. Springs kept the hot anions from pairing. So fast a quench leaves more disorder than a real glass has, and the composition may really crystallise or unmix. VASP then calculated the cells in r²SCAN+rVV10 at one k-point, without spin. A cell counts as relaxed if no force is over 0.15 eV/Å. A learned potential proposes how the ions follow a strain or a field, and directions in which it slides are pinned. That can leave one cell's modulus a fifth too high. The moduli are Voigt's averages, an upper bound. Neighbours are counted within 1.32 times the cation's usual distance to its three nearest anions, and their means are over the cations. The mean bond length averages each kind of bond's median. The formation energy is from the elements' crystals and molecules, whose runs had their own cutoff and k-meshes, with no correction. The electrons' responses are plain r²SCAN's. The spectrum is of independent electrons on a finer mesh, with the empty bands raised by HSE06's shift. Tauc's line is fitted where α is 30,000 to 200,000 per cm, and no gap is given where it ends well below the cells' lowest transitions. The index is at 633 nm, from ε∞ in a finite field, with that spectrum's dispersion.", "check_against_measurements": {"summary": "Against measurements on dense films and bulk glasses of oxides and oxynitrides, this method's mean error, and its root-mean-square error in a change, were: density 1% low and 5% (45 cases); Young's modulus 18% low and 21% (29 cases); index 1% high and 3% (34 cases); dielectric constant κ 3% low and 37% (76 cases); Tauc gap 13% low and 23% (31 cases, and 1 with no value). Over amorphous materials of all sorts, they were 1% high and 2% for 50 bond lengths, and 1% high and 13% for 53 coordination numbers. No formation energy or thermal conductivity was compared.", "properties": {"density": {"bar": "met", "least_change_taken_as_resolved": "12%"}, "Young's modulus": {"bar": "missed, with an error in a change of 21% (23% among films), against a bar of 11% and 64% for predicting no change", "least_change_taken_as_resolved": "26%"}, "refractive index": {"bar": "missed, with an error in a change of 4.1% among films, against a bar of 3.5% and 19% for predicting no change", "least_change_taken_as_resolved": "7%"}, "dielectric constant κ": {"bar": "missed, with an error in a change of 37% (45% among films), against a bar of 15% and 90% for predicting no change", "least_change_taken_as_resolved": "57%"}, "Tauc gap": {"bar": "missed, with an error in a change of 23%, against a bar of 9% and 39% for predicting no change", "least_change_taken_as_resolved": "26%"}, "mean bond length": {"bar": "missed, with an error in a change of 2.7% among films, against a bar of 2% and 22% for predicting no change", "least_change_taken_as_resolved": "4%"}, "mean coordination number": {"bar": "missed, with an error in a change of 13% (15% among films), against a bar of 10% and 69% for predicting no change", "least_change_taken_as_resolved": "17%"}}}, "atoms_in_the_cell": {"Al": 12, "O": 66, "Si": 21, "Y": 4}, "density_g_per_cm3": 2.97, "youngs_modulus_gpa": 92.432, "mean_coordination": 4.351, "mean_bond_length_angstrom": 1.786, "formation_energy_ev_per_atom": -3.136, "static_dielectric_constant": 7.332, "refractive_index": 1.612, "tauc_gap_ev": 6.58, "bulk_modulus_gpa": 59.109, "shear_modulus_gpa": 37.29, "electronic_dielectric_constant": 2.563, "hse06_gap_between_levels_at_gamma_ev": 5.77, "failures": [], "structure_from_the_learned_potential": {"cubic_cell_side_angstrom": 10.943, "positions_angstrom": {"Al": [[8.305, 6.675, 0.74], [5.314, 6.226, 8.01], [3.268, 8.236, 9.381], [6.295, 8.255, 6.129], [3.143, 10.438, 7.159], [6.446, 4.473, 2.475], [0.077, 8.612, 3.431], [3.295, 7.309, 6.559], [6.212, 2.559, 6.409], [9.444, 4.689, 9.254], [9.373, 0.24, 4.372], [5.323, 8.352, 0.847]], "O": [[2.363, 8.935, 6.651], [2.136, 6.922, 9.123], [3.711, 8.433, 0.121], [4.353, 7.752, 8.079], [9.031, 0.897, 8.772], [4.613, 8.034, 5.372], [4.688, 3.109, 6.966], [3.113, 0.164, 1.639], [10.073, 1.732, 3.623], [3.072, 2.581, 0.561], [10.589, 7.964, 7.311], [2.314, 5.001, 10.894], [6.451, 5.885, 3.489], [9.77, 9.857, 3.257], [0.628, 6.751, 0.253], [4.372, 0.681, 10.373], [6.916, 1.372, 10.404], [4.91, 3.768, 2.669], [4.626, 6.314, 1.08], [8.9, 3.212, 10.135], [4.838, 10.362, 6.851], [1.705, 6.73, 6.066], [0.217, 4.913, 9.259], [7.424, 2.961, 2.693], [1.056, 2.51, 5.223], [10.734, 6.889, 3.397], [0.51, 3.253, 0.901], [5.392, 5.376, 9.497], [9.637, 0.404, 6.105], [6.71, 6.879, 7.182], [2.405, 1.021, 6.937], [6.055, 1.98, 4.793], [3.398, 4.237, 4.845], [0.102, 2.153, 7.636], [6.543, 7.378, 10.84], [9.131, 0.984, 0.572], [7.179, 8.219, 4.646], [0.606, 9.197, 10.234], [7.712, 7.793, 2.123], [9.538, 3.296, 5.742], [6.139, 10.2, 9.109], [2.861, 7.843, 3.443], [2.213, 3.714, 7.182], [7.264, 9.443, 7.005], [10.614, 4.18, 3.536], [5.477, 0.995, 2.48], [0.866, 8.684, 1.831], [9.417, 8.306, 0.507], [8.785, 6.159, 9.999], [7.788, 0.44, 3.48], [0.264, 10.632, 8.186], [2.435, 4.355, 2.412], [1.654, 0.694, 10.39], [9.07, 5.432, 2.01], [7.125, 4.04, 6.303], [2.718, 9.884, 8.886], [3.959, 10.282, 3.957], [6.167, 9.977, 0.688], [0.47, 9.012, 5.029], [5.338, 8.316, 2.783], [4.086, 5.653, 6.856], [8.896, 5.626, 4.87], [3.226, 1.952, 3.528], [9.051, 5.213, 7.563], [6.76, 1.201, 7.349], [6.88, 5.043, 0.829]], "Si": [[10.15, 0.788, 7.584], [2.006, 3.719, 0.931], [6.28, 10.644, 7.539], [8.599, 4.571, 6.115], [10.598, 2.923, 4.597], [1.253, 10.408, 9.421], [5.765, 5.896, 0.008], [8.51, 1.614, 10.122], [9.794, 5.629, 3.487], [0.89, 8.119, 6.283], [5.876, 0.13, 10.423], [3.957, 0.632, 2.949], [6.74, 7.429, 3.351], [0.085, 8.283, 0.487], [4.112, 8.667, 3.918], [1.278, 5.85, 9.926], [6.674, 1.647, 3.395], [1.489, 2.32, 6.795], [3.032, 1.006, 0.254], [3.606, 4.132, 6.454], [3.536, 3.554, 3.409]], "Y": [[8.313, 10.032, 1.662], [2.565, 6.785, 1.653], [9.535, 3.015, 1.657], [8.699, 7.446, 8.069]]}}, "structure_relaxed_by_dft": {"cubic_cell_side_angstrom": 10.913, "positions_angstrom": {"Al": [[8.279, 6.635, 0.733], [5.32, 6.205, 7.991], [3.276, 8.224, 9.362], [6.309, 8.232, 6.112], [3.138, 10.422, 7.14], [6.425, 4.456, 2.469], [0.094, 8.592, 3.419], [3.302, 7.292, 6.55], [6.186, 2.563, 6.394], [9.439, 4.658, 9.22], [9.345, 0.221, 4.353], [5.317, 8.308, 0.844]], "O": [[2.368, 8.915, 6.629], [2.134, 6.924, 9.086], [3.697, 8.42, 0.132], [4.363, 7.732, 8.069], [8.997, 0.861, 8.757], [4.619, 8.014, 5.367], [4.661, 3.093, 6.967], [3.08, 0.162, 1.643], [10.049, 1.709, 3.606], [3.064, 2.574, 0.563], [10.569, 7.94, 7.299], [2.33, 5.001, 10.86], [6.42, 5.857, 3.494], [9.735, 9.81, 3.24], [0.625, 6.725, 0.245], [4.346, 0.666, 10.338], [6.879, 1.381, 10.383], [4.885, 3.761, 2.644], [4.636, 6.318, 1.082], [8.878, 3.192, 10.096], [4.832, 10.356, 6.831], [1.713, 6.709, 6.041], [0.239, 4.89, 9.215], [7.403, 2.95, 2.692], [1.048, 2.508, 5.222], [10.744, 6.866, 3.384], [0.501, 3.268, 0.876], [5.378, 5.321, 9.463], [9.6, 0.397, 6.084], [6.717, 6.866, 7.175], [2.393, 1.031, 6.935], [6.015, 1.976, 4.784], [3.39, 4.236, 4.842], [0.081, 2.156, 7.633], [6.526, 7.35, 10.759], [9.096, 0.971, 0.579], [7.183, 8.194, 4.625], [0.594, 9.162, 10.186], [7.649, 7.755, 2.083], [9.485, 3.274, 5.717], [6.143, 10.175, 9.084], [2.833, 7.836, 3.456], [2.194, 3.726, 7.183], [7.261, 9.434, 6.978], [10.586, 4.159, 3.524], [5.45, 0.996, 2.465], [0.871, 8.667, 1.816], [9.382, 8.277, 0.501], [8.784, 6.123, 9.979], [7.758, 0.428, 3.48], [0.267, 10.598, 8.144], [2.415, 4.351, 2.409], [1.63, 0.694, 10.359], [9.054, 5.425, 2.005], [7.085, 4.051, 6.278], [2.719, 9.863, 8.859], [3.945, 10.268, 3.968], [6.144, 9.941, 0.691], [0.472, 9.005, 5.017], [5.313, 8.295, 2.788], [4.087, 5.643, 6.844], [8.883, 5.62, 4.853], [3.203, 1.954, 3.53], [9.036, 5.194, 7.541], [6.76, 1.222, 7.335], [6.875, 5.032, 0.829]], "Si": [[10.112, 0.778, 7.562], [2.003, 3.72, 0.921], [6.277, 10.631, 7.515], [8.568, 4.567, 6.094], [10.561, 2.902, 4.584], [1.248, 10.377, 9.385], [5.754, 5.868, 10.907], [8.477, 1.6, 10.098], [9.786, 5.616, 3.475], [0.895, 8.098, 6.264], [5.853, 0.124, 10.4], [3.933, 0.634, 2.948], [6.71, 7.402, 3.341], [0.08, 8.256, 0.477], [4.096, 8.653, 3.923], [1.287, 5.839, 9.885], [6.648, 1.637, 3.391], [1.473, 2.329, 6.796], [3.01, 0.998, 0.253], [3.592, 4.128, 6.451], [3.518, 3.554, 3.403]], "Y": [[8.28, 9.995, 1.652], [2.559, 6.782, 1.659], [9.507, 3.0, 1.648], [8.696, 7.432, 8.084]]}}, "run_times": ["melt and quench on the learned potential PET-MAD-S 1.6 (with VASP's single points, to correct its pressure), 6 runs (103 atoms): 3,247 to 7,790 s each on 4 vCPUs (AMD EPYC, Intel Xeon).", "r²SCAN+rVV10 relaxation in VASP, 6 runs (103 atoms): 328 to 779 s each on 16 vCPUs (AMD EPYC, Intel Xeon).", "r²SCAN response to a field in VASP, 4 runs (103 atoms): 1,106 to 2,742 s each on 16 vCPUs (AMD EPYC).", "r²SCAN+rVV10 force constants in VASP, 4 runs (103 atoms): 347 to 808 s each on 16 vCPUs (AMD EPYC, Intel Xeon).", "r²SCAN+rVV10 elastic constants in VASP, 6 runs (103 atoms): 733 to 2,165 s each on 16 vCPUs (AMD EPYC, Intel Xeon).", "HSE06 levels in VASP, 4 runs (103 atoms): 85 to 209 s each on 16 vCPUs (AMD EPYC, Intel Xeon).", "r²SCAN optical spectrum in VASP, 4 runs (103 atoms): 322 to 644 s each on 16 vCPUs (AMD EPYC, Intel Xeon)."]}